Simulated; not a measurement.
{"formula": "Ba2Y3Se6", "space_group": "C2/m", "property": "optical response and colour of a metal", "method": {"name": "r²SCAN+rVV10", "program": "dft", "known_error": "In our tests on 21 metals, its reflectance near 633 nm missed the measured one by 4 percentage points in the median, but by 19 to 28 in copper, TiN and AuAl₂, and in an earlier test by 38 in VN."}, "notes": ["The spectrum is that of independent particles, without local fields or spin–orbit coupling. The free electrons' damping isn't calculated, but taken as 0.1 eV. The transitions between bands are smeared by 0.1 eV, and their lifetimes, which would smooth peaks and dips, are left out.", "A reflectance is a flat surface's at normal incidence, and the colour is that of its mirror reflection in daylight. They and ε are means over polarisations. The film is free-standing and has that mean ε, and the sunlight is AM1.5G. The sphere is far smaller than the wavelength, and a value for a range is a mean over photon energy.", "The lowest plasmon is taken as the first energy at which ε₁ rises through zero with an ε₂ under 2, or under 5 if that zero is sharp. The strongest peak of energy loss can lie far higher."], "structure": {"cell": {"a": 7.209, "b": 12.48, "c": 7.856, "beta": 107.8}, "sites": [["Ba", "4g", 0, 0.1669, 0], ["Y", "2c", 0, 0, 0.5], ["Y", "4h", 0, 0.3342, 0.5], ["Se", "4i", 0.2635, 0, 0.2856], ["Se", "8j", 0.2386, 0.1657, 0.7132]], "relaxed_in": "r²SCAN+rVV10", "starting_structure": "a calculated one from the Alexandria database"}, "values": {"unscreened_plasma_energy_of_free_electrons_eV": 2.54, "least_unscreened_plasma_energy_over_polarisations_eV": 2.35, "polarisation_of_plasmon_and_onset": "in the direction in which the crystal conducts best", "lowest_plasmon_eV": 1.11, "interband_onset_eV": null, "width_of_clear_window_above_plasmon_eV": 1.94, "reflectance_percent": {"450 nm": 20, "550 nm": 15, "633 nm": 13, "650 nm": 13}, "permittivity_at_633_nm": {"ε1": 4.5, "ε2": 0.44}, "interband_ε2": {"0.5 eV": 0.57, "0.75 eV": 0.15, "1 eV": 0.05, "1.25 eV": 0.06, "1.5 eV": 0.32, "2 eV": 0.34, "3 eV": 0.54, "5 eV": 5.5}, "colour_CIELAB": {"L*": 46, "a*": 0, "b*": -9, "C*": 9}, "sunlight_absorbed_by_an_opaque_piece_percent": 76, "daylight_through_a_10_nm_film_percent": 91, "width_of_hyperbolic_range_eV": 0.01, "absorption_of_a_small_sphere_in_water_um2_per_um3": {"400 to 700 nm": 1.2, "700 to 1350 nm": 5.5}, "mean_interband_ε2_from_800_to_2500_nm": 0.17}, "ground_state": {"method": "r²SCAN+rVV10", "program": "dft", "energy_above_hull_meV_per_atom": 31, "magnetic_order": "none"}, "notes_on_the_results": {"notes": ["The free electrons' plasma energy is 2.54 eV (2.7 perpendicular to the bc plane, 2.6 along b and 2.4 along c). The plasmon is given for light polarised in the direction in which the crystal conducts best. With the transitions between bands, the lowest plasmon lies at 1.11 eV, where that polarisation's ε₁ rises through zero and ε₂, with the free electrons' part, is 0.54.", "Up to 8 eV, the mean ε₂ of the transitions between bands has local peaks of 0.42 at 1.7 eV, 5.8 at 3.6 eV and 8.4 at 6.0 eV. For light polarised in the direction in which the crystal conducts best, the ε₂ of the transitions between bands is already over 1 at 0.3 eV, the lowest energy that is looked at, so no onset is given. But it falls under 1 higher up. Counting only energies below 5 eV, it stays there longest from 0.35 eV, and that stretch ends at 3.05 eV. It stays under 1 from the plasmon up to 3.05 eV, which is a clear window of 1.94 eV.", "Between 0.5 and 5 eV, a small sphere of it in water absorbs with its most prominent peak at 0.89 eV, where its cross-section for each volume is 67 μm² per μm³ and ε is −3.5 + 1.0i for the polarisation that absorbs most. The sphere's plasmon needs ε₁ near −3.5 and a small ε₂.", "From 6.79 eV to 7.01 eV, ε₁ is negative for one polarisation and positive for another, and that is the widest of several such stretches. But to count as hyperbolic it has to be larger in size than ε₂ in both, and no such range is 0.05 eV wide. Within that stretch it comes nearest at 6.90 eV, where ε is −0.66 + 7.1i along b and 0.76 + 8.1i nearly perpendicular to the ab plane."]}, "run_times": {"this_property": ["r²SCAN+rVV10 single point with independent-particle optics (11 atoms, 180 k-points, 193 bands, k·p interpolation between the k-points): 56 s on 16 vCPUs (AMD EPYC)."]}}